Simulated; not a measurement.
{"formula": "Fr2SnCl4", "space_group": "I4/mmm", "property": "band gap", "method": {"name": "HSE06, without phonons or spin–orbit coupling, but for the values that name the coupling", "program": "dft", "known_error": "In our tests on 31 oxides and halides of Zn, Cd, Ga, In, Ge, Sn or Sb, HSE06's gap was nearly always narrower than the measured one, by 0.55 eV on average."}, "notes": ["The change that spin–orbit coupling makes to the gap is from HSE06 made self-consistent with it.", "If this is a halide perovskite, its gap with the coupling is far too narrow: in our tests by 0.5 eV with germanium, and in static cubic cells by 1.1 to 2.1 with tin and 1.5 with lead.", "Coordinates of k are in the reciprocal axes of the conventional cell.", "The remaining notes are on the crystal's structure and ground state.", "Nearly all the compounds of Fr from which the hull is built are copies of like elements' compounds, so a missing competing phase is likelier than usual."], "values": {"band_gap_eV": 2.03, "gap_type": "direct", "valence_top_at": "zone-boundary point k = (0.5, 0.5, 0)", "conduction_bottom_at": "zone-boundary point k = (0.5, 0.5, 0)", "least_direct_gap_eV": 2.03, "band_gap_with_spin_orbit_eV": 1.85, "least_direct_gap_with_spin_orbit_eV": 1.85}, "structure": {"cell": {"a": 5.507, "c": 17.513}, "sites": [["Fr", "4e", 0, 0, 0.3587], ["Sn", "2a", 0, 0, 0], ["Cl", "4c", 0, 0.5, 0], ["Cl", "4e", 0, 0, 0.1607]], "relaxed_in": "r²SCAN+rVV10", "starting_structure": "a guess, made by putting other elements into another crystal's structure, with its cell estimated from like compounds, by learned potentials and a fit to DFT's volumes"}, "ground_state": {"method": "r²SCAN+rVV10", "program": "dft", "energy_above_hull_meV_per_atom": 21, "band_gap_eV": 1.61, "band_gap_with_spin_orbit_eV": 1.43, "magnetic_order": "none"}, "run_times": {"this_property": ["HSE06 single point with band energies, 2 runs (7 atoms, bands at 1 k-point): 8 s (32 k-points) and 8 s (3×3×3 k-mesh) on 16 vCPUs (Intel Xeon).", "HSE06+SOC single point with band energies (7 atoms, 3×3×3 k-mesh, bands at 1 k-point): 6.1 min on 32 vCPUs (Intel Xeon).", "Together these used 3.3 vCPU-hours."]}}